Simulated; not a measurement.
{"formula": "In2Se2S", "space_group": "I4_1md", "property": "point defect", "of": {"defect": "interstitial S"}, "method": {"name": "r²SCAN+rVV10 supercell at one k-point, searched from several starting structures in PBEsol, corrected for its size, and set against HSE06's band edges", "program": "VASP 6.6.1, with our DFT code for the band edges and the permittivity, and pydefect 0.10.1 for the correction", "known_error": "This sort of defect wasn't checked systematically, but donors' levels deeper than 0.1 eV were 0.4 eV from measured ones on average, and anion vacancies' 0.6 eV; formation energies were 0.5 eV off for Schottky and Frenkel pairs, nearly all in halides, and a like calculation of neutral oxygen vacancies was 0.8 eV off."}, "notes": ["Charges from +2 to −2 were calculated, in a supercell of 50 atoms whose images lie 12.0 Å apart. There, at one mean-value k-point, away from Γ, VASP relaxed 16 defect structures with PBEsol, and then, with r²SCAN+rVV10, the best at each charge that the defect held. A relaxation stops, often at its first step in the second functional, once it is predicted to gain under 4 meV more in the first or 8 meV in the second, and that gain is counted. One that runs out of steps may have up to 50 meV left. The size correction (after Kumagai and Oba) uses a static permittivity of 7.1 to 8.3 by axis.", "The remaining notes are on the crystal's structure and ground state.", "The gap in r²SCAN+rVV10 is typically 20 to 30% too narrow, by our tests."], "caution": "Some of these results are doubtful; see the notes after them.", "values": {"host_band_gap_eV": 2.35, "stable_charges": [2, 0, -2], "transition_levels": [{"charges": "+2/0", "above_valence_band_eV": 0.08, "below_conduction_band_eV": 2.27}, {"charges": "0/-2", "above_valence_band_eV": 1.81, "below_conduction_band_eV": 0.54}], "formation_energy_with_fermi_level_at_valence_band_top_eV": {"+2": 0.34, "+1": 0.72, "0": 0.51, "-1": 2.62, "-2": 4.13}, "formation_energy_with_fermi_level_in_mid_gap_eV": 0.51, "growth_for_these_energies": {"favours_the_defect": "most", "chemical_potentials_from_elements_at_0_K_eV": {"S": -0.16}, "in_equilibrium_with": ["the phases into which the crystal would decompose, in its place", "elemental Se", "solid In₂S₃ from the Materials Project", "solid In₂Se₃ (structure by analogy)"]}, "opposite_growth": {"chemical_potentials_from_elements_at_0_K_eV": {"S": -0.92}, "in_equilibrium_with": ["the phases into which the crystal would decompose, in its place", "solid In₂S₃ from the Materials Project", "solid In₂Se₃ (structure by analogy)", "solid InSe from the Materials Project"], "adds_to_formation_energy_eV": 0.75}, "capture_of_a_carrier": {"charge_before": -2, "captures": "hole", "zero_phonon_line_eV": 1.52, "relaxation_energy_eV": 0.66, "mean_phonon_energy_meV": 11, "huang_rhys_factor": 58.6, "classical_barrier_to_nonradiative_capture_eV": 0.28, "emission_peak_if_radiative_eV": 0.86, "emission_width_at_300_K_eV": 0.44}}, "structure": {"cell": {"a": 7.421, "c": 11.952}, "sites": [["In", "8b", 0, 0.2388, 0], ["Se", "8b", 0, 0.24, 0.2171], ["S", "4a", 0, 0, 0.6297]], "relaxed_in": "r²SCAN+rVV10", "starting_structure": "a calculated one from the Alexandria database"}, "ground_state": {"method": "r²SCAN+rVV10", "program": "our DFT code", "energy_above_hull_meV_per_atom": 86, "magnetic_order": "none"}, "notes_on_the_results": {"notes": ["Aligned by the mean electrostatic potential, HSE06's valence-band top lies 0.29 eV below r²SCAN+rVV10's, and its conduction-band bottom 0.24 eV above r²SCAN+rVV10's, whose gap is 1.83 eV with the supercell's settings. Unless it is said below, a deep level stays put while those edges move, so its depth changes by that edge's shift.", "The level (+2/0) takes more than one electron at once (negative U), and there the charge +1 lies 0.30 eV higher. The level (0/−2) takes more than one electron at once (negative U), and there the charge −1 lies 0.30 eV higher.", "At a charge of −2, it has 3 In at 2.51 to 2.78 Å, and one S atom has moved 2.1 Å away from it. At a charge of 0, it has 1 S at 2.09 Å and 1 In at 2.45 Å, and one S atom has moved 1.0 Å away from it. At a charge of +2, it has 2 S at 2.06 to 2.14 Å, and one S atom has moved 1.5 Å towards it.", "These energies put the crystal 86 meV per atom above its competing phases of other formulas, so it is taken as level with them, which narrows the chemical potentials' range or fixes them. From its element at 0 K, whatever else that would form, it costs 0.16 eV less.", "At a charge of −2 the defect can capture a hole from the valence-band top, which frees 1.52 eV. The atoms then move, by 11.9 amu^½ Å in mass-weighted distance, and give 0.66 eV to phonons, so the emission peaks at 0.86 eV. Of that relaxation, 0.07 eV is the correction for the cell's size, mostly for the ions' polarisation beyond it. The motion and its forces are only those within the cell. By the forces that set off that motion, the phonons' mean energy is 11 meV, and so the Huang–Rhys factor is 59. That makes the band 0.20 eV wide at half its height in the cold, and 0.44 eV at 300 K. The two states' parabolas cross 0.28 eV up, which is the classical barrier to capture without light. Any error in HSE06's gap passes into these energies. This capture is at the level (−1/−2), 1.52 eV above the valence-band top and 0.83 eV below the conduction-band bottom. That isn't among the levels above, since the state at a charge of −1 misses being stable by 0.30 eV where it comes nearest. In that state, with one unpaired electron and 89% of the atoms' spin on two S, it has 2 In at 2.53 Å, and one S atom has moved 1.5 Å away from it. Stiff modes rule the phonons' mean energy, so the Huang–Rhys factor is a lower bound. In our tests in GaN, this method's emission peaks were 0.15 to 0.9 eV too low.", "At a charge of +2 at least one starting structure didn't settle, or rearranged the whole cell, and is left out. That near the valence-band top, and at so high a charge, (+2/0) may not lie in the gap at all, given the error of the correction for the cell's size.", "With the Fermi level less than 0.29 eV below the conduction-band bottom its energy is below zero, so it would form until it had pushed the Fermi level back. No growth is in equilibrium with so unstable a crystal. Its own atoms' chemical potentials are on average 0.09 eV higher than those that are used, and one element's may be many times that, which would shift the formation energies, but not the levels.", "The level (+2/0) lies inside r²SCAN's own valence band, and would leave the gap if it moved with that edge to HSE06's. Each charge's spin was chosen at a k-point that splits degenerate levels, and in PBEsol unless another came close there, so a higher one may be the true one. Only its likeliest places were calculated, so a lower one may have been missed. Only the nearest neighbours are listed, so longer bonds may be left out."]}, "run_times": {"this_property": ["Our DFT code, r²SCAN single point, 2 runs (10 atoms): 5 s (3×3×3 k-mesh) and 13 s (5×5×5 k-mesh) on 4 vCPUs (Intel Xeon).", "Our DFT code, r²SCAN single point with band energies, 4 runs (10 atoms): from 9 s (3×3×3 k-mesh, bands at 8 k-points) to 32 s (3×3×3 k-mesh, bands at 42 k-points) on 4 vCPUs (Intel Xeon), summing to 72 s.", "Our DFT code, HSE06 single point with band energies (10 atoms, 3×3×3 k-mesh, bands at 2 k-points): 61 s on 16 vCPUs (AMD EPYC).", "Our DFT code, r²SCAN DFPT Γ-point phonons, permittivity and Born charges with their ground state (10 atoms, 75 k-points, further k-points of its own for the field's response): 85 s on 4 vCPUs (AMD EPYC 9R45).", "pydefect, finite-size charge corrections, 17 runs: 2 to 3 s each on 4 vCPUs, summing to 37 s.", "Its runs, timed or not, include those on the perfect crystal, and any on an element, but not those behind its hull of competing phases."]}}